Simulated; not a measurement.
{"material": "amorphous Sc₀.₆Si₀.₄O₁.₀₃N₀.₄₄ on Si", "family": "amorphous insulators on silicon, germanium and other cubic channels", "design": {"channel": "Si", "host": "Sc", "guest": "Si", "share": 0.4, "nitrogen": 0.3}, "what": "one cell of amorphous Sc₀.₆Si₀.₄O₁.₀₃N₀.₄₄", "formula": "Sc27N19O48Si18", "method": "Quenched from the melt with the learned potential PET-MAD, which also gave the vibrations, and relaxed with its cell in r²SCAN (our DFT code). The gap with vibrations is from one snapshot, so its difference from the gap at rest is noisy. A gap is at Γ. It passes over one filled level for every 20 anions, and up to as many empty ones that are spread over fewer than ten atoms. The optical permittivity is from r²SCAN in VASP.", "check_against_measurements": {"summary": "This method failed its check, against internal photoemission from one group on 12 channels and photoemission from seven groups on silicon. Between channels, a change in the insulator's conduction edge over the channel's valence edge was 0.68 eV off (root mean square), where 0.5 was allowed and predicting no change gives 0.70. A change of insulator was 0.69 eV off for electrons, against 0.64, and 0.87 for holes, against 0.92. Without silica, both were about twice as far off as predicting no change. Against internal photoemission, the conduction edges of insulators other than silica lay 0.5 eV too low on silicon, on average, and 0.5 eV too high on germanium. Barriers for holes were 0.7 eV too high on average, and Al₂O₃'s and HfO₂'s on silicon 0.9 to 2.3 eV too high. Nine of the alloy channels weren't compared, SiGe among them. The channel's gap, which the barrier for electrons subtracts, is unchecked, as are the density, the permittivity and the bonds.", "properties": {}}, "caveats": ["By our own rule, a cell is partly crystallised if its cations' strongest Bragg peak is over half a perfect crystal's. Glassy ones have 0.15 to 0.4 of it, and some lie between.", "The hybrid's gaps of these glasses can miss those of real films by about 2 eV either way. Silica's is 9.9 eV against a measured 8.9 (Afanas'ev and Stesmans, 2000)."], "quench_ps": 13.8, "partly_crystallised": false, "density_g_cm3": 3.345, "optical_permittivity_zz": 4.041, "gap_ev": {"r2scan": 3.682, "hse06": 4.76, "dielectric_dependent_pbe0": 5.495, "dielectric_dependent_pbe0_with_vibrations": 5.197}, "cations": {"Sc": {"anions_around": 5.926, "median_bond_angstrom": 2.144}, "Si": {"anions_around": 4.0, "median_bond_angstrom": 1.674}}, "largest_force_left_ev_angstrom": 0.05, "structure_from_learned_potential": {"lattice_angstrom": [[11.144, 0.0, 0.0], [0.0, 11.144, 0.0], [0.0, 0.0, 11.144]], "sites_fractional": [["O", 0.5088, 0.3412, 0.1288], ["O", 0.7589, 0.1732, 0.3306], ["O", 0.4294, 0.8114, 0.4657], ["N", 0.3968, 0.6151, 0.1857], ["Sc", 0.7184, 0.7568, 0.7113], ["Sc", 0.4007, 0.802, 0.0725], ["Sc", 0.8126, 0.0818, 0.7482], ["Sc", 0.8474, 0.4228, 0.8212], ["N", 0.6234, 0.5439, 0.1052], ["O", 0.1311, 0.0771, 0.5844], ["N", 0.228, 0.181, 0.7927], ["Sc", 0.1746, 0.4969, 0.5969], ["Si", 0.3587, 0.8754, 0.3517], ["N", 0.7787, 0.915, 0.8531], ["O", 0.3394, 0.3023, 0.9701], ["Si", 0.9353, 0.9047, 0.8769], ["Sc", 0.5723, 0.446, 0.7337], ["O", 0.7088, 0.01, 0.1486], ["N", 0.9908, 0.9681, 0.0085], ["Sc", 0.1202, 0.2406, 0.167], ["O", 0.0731, 0.9466, 0.2259], ["Sc", 0.8953, 0.007, 0.2014], ["O", 0.7353, 0.8679, 0.5629], ["Sc", 0.8985, 0.8015, 0.4863], ["O", 0.7466, 0.4292, 0.6766], ["O", 0.2412, 0.7948, 0.3248], ["Sc", 0.382, 0.1186, 0.0309], ["Si", 0.3117, 0.303, 0.828], ["O", 0.4499, 0.9589, 0.9815], ["O", 0.8476, 0.6712, 0.1274], ["O", 0.6213, 0.9875, 0.3864], ["O", 0.9268, 0.026, 0.3933], ["O", 0.4373, 0.7904, 0.6923], ["Sc", 0.8348, 0.3332, 0.2964], ["O", 0.3548, 0.1418, 0.5933], ["N", 0.8754, 0.6839, 0.6295], ["N", 0.0109, 0.5152, 0.7677], ["O", 0.4435, 0.5699, 0.7335], ["O", 0.6038, 0.1519, 0.0003], ["Sc", 0.78, 0.5424, 0.5398], ["Si", 0.6726, 0.2309, 0.8945], ["Si", 0.5722, 0.3834, 0.4218], ["O", 0.065, 0.2816, 0.9969], ["Si", 0.0876, 0.9515, 0.657], ["O", 0.5184, 0.5016, 0.3523], ["N", 0.3107, 0.0069, 0.4062], ["O", 0.7163, 0.4079, 0.4127], ["O", 0.5425, 0.0091, 0.6054], ["Si", 0.1252, 0.954, 0.0877], ["O", 0.1423, 0.2033, 0.359], ["Si", 0.9394, 0.6552, 0.7661], ["Sc", 0.8942, 0.2931, 0.0445], ["Si", 0.6259, 0.4008, 0.0638], ["O", 0.9356, 0.2572, 0.456], ["N", 0.006, 0.7685, 0.8473], ["O", 0.5208, 0.2564, 0.3702], ["O", 0.6487, 0.6838, 0.2859], ["Si", 0.0026, 0.527, 0.3229], ["Sc", 0.3726, 0.9448, 0.5916], ["O", 0.2019, 0.6382, 0.7548], ["Si", 0.0832, 0.3042, 0.4542], ["Sc", 0.6355, 0.9611, 0.98], ["O", 0.8082, 0.6296, 0.8394], ["Sc", 0.6321, 0.877, 0.2498], ["O", 0.7277, 0.3178, 0.1411], ["N", 0.6401, 0.3816, 0.911], ["O", 0.6113, 0.8035, 0.071], ["Si", 0.2196, 0.1822, 0.641], ["O", 0.6309, 0.1614, 0.7721], ["N", 0.9913, 0.0069, 0.7656], ["N", 0.1713, 0.3093, 0.5774], ["Sc", 0.5231, 0.1962, 0.6309], ["Sc", 0.4527, 0.6564, 0.5586], ["O", 0.2183, 0.9095, 0.719], ["O", 0.6311, 0.628, 0.5903], ["Sc", 0.999, 0.5572, 0.0815], ["O", 0.2363, 0.4236, 0.7902], ["O", 0.3673, 0.717, 0.9136], ["O", 0.8795, 0.4637, 0.9908], ["Sc", 0.3536, 0.4295, 0.1036], ["Sc", 0.6113, 0.1718, 0.2074], ["Si", 0.1468, 0.5291, 0.8389], ["Sc", 0.2579, 0.6225, 0.319], ["Sc", 0.1182, 0.9849, 0.4025], ["Sc", 0.3473, 0.1804, 0.3373], ["N", 0.0561, 0.8668, 0.5359], ["N", 0.0716, 0.4584, 0.4387], ["N", 0.9702, 0.4228, 0.2124], ["Si", 0.8028, 0.6896, 0.2653], ["Sc", 0.0879, 0.1284, 0.9098], ["O", 0.3009, 0.5789, 0.4948], ["N", 0.8283, 0.2245, 0.8791], ["Sc", 0.7096, 0.6666, 0.9962], ["N", 0.199, 0.0885, 0.0679], ["N", 0.8789, 0.6127, 0.3723], ["O", 0.44, 0.3081, 0.7566], ["O", 0.0934, 0.6142, 0.2443], ["Sc", 0.1972, 0.7866, 0.8546], ["Si", 0.8455, 0.1358, 0.4441], ["O", 0.274, 0.3313, 0.2189], ["O", 0.4478, 0.8708, 0.2369], ["O", 0.5347, 0.3756, 0.5624], ["Si", 0.6636, 0.99, 0.5241], ["O", 0.2122, 0.8431, 0.0414], ["O", 0.5953, 0.7068, 0.8476], ["Si", 0.5415, 0.5862, 0.2281], ["Si", 0.4574, 0.6978, 0.8035], ["O", 0.1552, 0.545, 0.9826], ["O", 0.4391, 0.117, 0.1984], ["O", 0.942, 0.1795, 0.1817], ["O", 0.817, 0.8329, 0.2963], ["N", 0.758, 0.1067, 0.5632]]}, "structure_after_r2scan": {"lattice_angstrom": [[10.966, 0.097, 0.11], [0.097, 11.179, -0.053], [0.11, -0.053, 11.151]], "sites_fractional": [["O", 0.4952, 0.3441, 0.13], ["O", 0.7703, 0.1538, 0.3239], ["O", 0.4313, 0.7811, 0.4742], ["N", 0.399, 0.6192, 0.1843], ["Sc", 0.7019, 0.7465, 0.7078], ["Sc", 0.4052, 0.8047, 0.0691], ["Sc", 0.8139, 0.0827, 0.7466], ["Sc", 0.8565, 0.4211, 0.8215], ["N", 0.6308, 0.536, 0.1166], ["O", 0.1403, 0.0723, 0.5818], ["N", 0.2373, 0.1802, 0.7836], ["Sc", 0.1612, 0.4965, 0.596], ["Si", 0.3592, 0.8488, 0.3626], ["N", 0.7785, 0.924, 0.8506], ["O", 0.3323, 0.303, 0.9703], ["Si", 0.9357, 0.9112, 0.8784], ["Sc", 0.5806, 0.4622, 0.7432], ["O", 0.7054, 0.0104, 0.147], ["N", 0.9904, 0.9757, 0.0096], ["Sc", 0.1287, 0.2645, 0.162], ["O", 0.0773, 0.9487, 0.2235], ["Sc", 0.8964, 0.0161, 0.2049], ["O", 0.7202, 0.8647, 0.5634], ["Sc", 0.891, 0.8023, 0.4903], ["O", 0.7537, 0.4252, 0.6806], ["O", 0.2346, 0.7785, 0.3386], ["Sc", 0.3875, 0.1266, 0.0384], ["Si", 0.3129, 0.3033, 0.8271], ["O", 0.4502, 0.9636, 0.9894], ["O", 0.8467, 0.6758, 0.1284], ["O", 0.6095, 0.9891, 0.3888], ["O", 0.938, 0.0144, 0.395], ["O", 0.4864, 0.7997, 0.7124], ["Sc", 0.8421, 0.3197, 0.2942], ["O", 0.3519, 0.1812, 0.5626], ["N", 0.8727, 0.6854, 0.6302], ["N", 0.0132, 0.5222, 0.7662], ["O", 0.4265, 0.5721, 0.709], ["O", 0.5998, 0.1541, 0.9967], ["Sc", 0.7938, 0.5359, 0.5416], ["Si", 0.6731, 0.2339, 0.8938], ["Si", 0.5786, 0.3846, 0.4233], ["O", 0.066, 0.2922, 0.9909], ["Si", 0.0939, 0.9521, 0.6588], ["O", 0.5226, 0.5083, 0.3601], ["N", 0.3159, 0.9809, 0.4263], ["O", 0.7246, 0.402, 0.4128], ["O", 0.533, 0.0221, 0.6074], ["Si", 0.1273, 0.9634, 0.0855], ["O", 0.1681, 0.228, 0.3536], ["Si", 0.9383, 0.6622, 0.7665], ["Sc", 0.8939, 0.3002, 0.0453], ["Si", 0.6201, 0.3955, 0.0703], ["O", 0.94, 0.2455, 0.4481], ["N", 0.005, 0.7732, 0.8487], ["O", 0.5303, 0.2567, 0.3764], ["O", 0.643, 0.6919, 0.2835], ["Si", 0.99, 0.5304, 0.322], ["Sc", 0.3855, 0.9169, 0.6038], ["O", 0.2034, 0.6427, 0.7518], ["Si", 0.0807, 0.3071, 0.452], ["Sc", 0.6381, 0.9634, 0.9806], ["O", 0.8082, 0.6358, 0.8397], ["Sc", 0.6276, 0.881, 0.2486], ["O", 0.7227, 0.3091, 0.1451], ["N", 0.6394, 0.3831, 0.9168], ["O", 0.6096, 0.7984, 0.0593], ["Si", 0.2169, 0.1877, 0.6335], ["O", 0.6363, 0.1702, 0.7675], ["N", 0.9984, 0.011, 0.7692], ["N", 0.143, 0.3111, 0.5873], ["Sc", 0.5213, 0.2111, 0.6303], ["Sc", 0.4584, 0.6088, 0.5322], ["O", 0.2273, 0.9037, 0.7184], ["O", 0.6372, 0.6154, 0.5911], ["Sc", 0.9996, 0.5628, 0.0814], ["O", 0.2359, 0.4236, 0.7888], ["O", 0.3699, 0.7144, 0.9099], ["O", 0.876, 0.4716, 0.9912], ["Sc", 0.3489, 0.4562, 0.0817], ["Sc", 0.6086, 0.1702, 0.2129], ["Si", 0.1501, 0.5349, 0.8356], ["Sc", 0.2495, 0.5936, 0.307], ["Sc", 0.1256, 0.946, 0.4023], ["Sc", 0.3531, 0.1529, 0.373], ["N", 0.0517, 0.8602, 0.5475], ["N", 0.0516, 0.4592, 0.4402], ["N", 0.9613, 0.4272, 0.2094], ["Si", 0.7988, 0.6967, 0.2661], ["Sc", 0.0911, 0.1346, 0.908], ["O", 0.2919, 0.5559, 0.4821], ["N", 0.8326, 0.2263, 0.8812], ["Sc", 0.7111, 0.6514, 0.9984], ["N", 0.1991, 0.0981, 0.0653], ["N", 0.8696, 0.6209, 0.3749], ["O", 0.4454, 0.3171, 0.7599], ["O", 0.0788, 0.6203, 0.2448], ["Sc", 0.1958, 0.7874, 0.8584], ["Si", 0.8521, 0.1241, 0.4427], ["O", 0.2354, 0.4164, 0.2009], ["O", 0.4434, 0.8597, 0.2423], ["O", 0.5342, 0.3924, 0.5627], ["Si", 0.6563, 0.9914, 0.5252], ["O", 0.2161, 0.8512, 0.0378], ["O", 0.5894, 0.6382, 0.8441], ["Si", 0.5421, 0.5888, 0.2301], ["Si", 0.4575, 0.6854, 0.7963], ["O", 0.1616, 0.5565, 0.9784], ["O", 0.4336, 0.1194, 0.2106], ["O", 0.953, 0.1892, 0.1825], ["O", 0.8118, 0.8397, 0.2961], ["N", 0.7593, 0.1004, 0.5602]]}, "run_times": ["r²SCAN and HSE06 on the channel's crystal in our DFT code (8 atoms): 26 s on 16 vCPUs (Intel Xeon).", "melt, quench and vibrations of the glass with PET-MAD, 6 runs (112 atoms): 1,580 to 2,376 s each on 4 vCPUs (AMD EPYC, Intel Xeon).", "r²SCAN relaxation of the glass in our DFT code, 6 runs (112 atoms): 109 to 357 s each on 16 vCPUs (AMD EPYC, Intel Xeon).", "levels of the glass in our DFT code, once with HSE06 and twice with dielectric-dependent PBE0, 6 runs (112 atoms): 243 to 431 s each on 16 vCPUs (AMD EPYC, Intel Xeon).", "melt and quench of the insulator on the channel with PET-MAD, 10 runs (231 atoms): 549 to 1,728 s each on 16 vCPUs (AMD EPYC, Intel Xeon).", "r²SCAN relaxation of the stack in our DFT code, 10 runs (231 atoms): 118 to 275 s each on 16 vCPUs (AMD EPYC, Intel Xeon)."]}